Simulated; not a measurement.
{"formula": "Ba2Pd5As3", "space_group": "Ibam", "property": "relaxed structure and formation energy", "method": {"name": "r²SCAN", "program": "dft", "known_error": "On compounds other than oxides and halides in our tests, it missed measured formation enthalpies by 0.06 eV per atom and volumes by 1.6% on average. Its competing phases and elements may have used any of our builds. Put on one zero, their energies agreed within 0.13 meV per atom in nine of ten, but about one magnetic run in fifty ended in another state."}, "notes": ["A learned potential took the relaxation's first steps, and DFT finished it. No distortion of lower symmetry was looked for, except any that an order of spins or orbitals brings, so the crystal may be unstable against one.", "The hull is built from a list of measured and predicted phases of these elements, in the same method. Most of those were relaxed by a learned potential and then loosely by DFT, which in a few left the potential's cell as it was.", "In our tests the cohesive energies of 22 transition metals missed by 0.4 eV per atom on average, and a compound carries its elements' errors in proportion.", "The states at the Fermi level are averaged over about 0.1 eV.", "A label such as Pd1 counts that element's sites, in the structure's order.", "The formation energy is relative to bcc Ba, fcc Pd (ferromagnetic in r²SCAN, unlike the real metal; the moments lower that metal by about 10 meV per Pd atom) and black As (not its usual form).", "Our list of phases has no other structure of this formula, so none was compared."], "values": {"formation_energy_eV_per_atom": -0.76, "energy_above_hull_meV_per_atom": 58, "cohesive_energy_eV_per_atom": 4.08, "band_gap_eV": 0.0, "states_at_fermi_level_per_eV_per_atom": 0.62, "unenhanced_sommerfeld_coefficient_mJ_per_K2_per_mol_of_atoms": 1.45, "density_g_per_cm3": 8.08, "volume_Å3_per_atom": 21.21, "magnetic_order": "none", "dimensions_of_bonding": 3, "is_polar": false, "nearest_neighbours_Å": {"Pd–As": 2.49, "Ba–Pd": 3.29}, "neighbours": {"Ba": "11 Pd at 3.29 to 3.68 Å and 6 As (3 at 3.41, 1 at 3.43 and 2 at 3.53 Å) [1 more As at 3.86 Å]", "Pd1": "4 As at 2.60 Å, 2 Pd at 2.88 Å and 4 Ba at 3.47 Å [PdAs₄ tetrahedron, angles 101 to 120°; 2 more Pd at 3.29 Å]", "Pd2": "2 As at 2.49 Å (115° apart), 3 Pd (2 at 2.86 and 1 at 2.88 Å) and 4 Ba (2 at 3.29 and 2 at 3.51 Å) [2 more Pd at 3.29 Å]", "Pd3": "3 As (2 at 2.51 and 1 at 2.58 Å), 2 Pd at 2.86 Å and 5 Ba (1 at 3.39, 3 at 3.54 and 1 at 3.68 Å)", "As1": "4 Pd at 2.51 Å and 4 Ba at 3.41 Å", "As2": "5 Pd (2 at 2.49, 1 at 2.58 and 2 at 2.60 Å) and 4 Ba (1 at 3.41, 1 at 3.43 and 2 at 3.53 Å)"}, "lowest_mixture_of_other_formulas": [{"formula": "Ba4Pd5As5", "space_group": "Cmcm", "share_of_atoms": 0.35, "formation_energy_eV_per_atom": -0.997, "structure_is_by_analogy": true}, {"formula": "BaPd5As3", "space_group": "Cmcm", "share_of_atoms": 0.338, "formation_energy_eV_per_atom": -0.675, "structure_is_from": "Alexandria"}, {"formula": "BaPd3As", "space_group": "I4_1md", "share_of_atoms": 0.312, "formation_energy_eV_per_atom": -0.769, "structure_is_by_analogy": true}], "energy_above_that_mixture_meV_per_atom": 58}, "structure": {"cell": {"a": 10.109, "b": 12.771, "c": 6.572}, "sites": [["Ba", "8j", 0.2462, 0.3708, 0], ["Pd", "4a", 0, 0, 0.25], ["Pd", "8g", 0, 0.2257, 0.25], ["Pd", "8j", 0.1171, 0.6157, 0], ["As", "4b", 0.5, 0, 0.25], ["As", "8j", 0.1279, 0.1205, 0]], "relaxed_in": "r²SCAN", "before_relaxation": {"source": "a calculated one from the Alexandria database", "space_group": "Ibam", "cell": {"a": 10.236, "b": 12.957, "c": 6.556}, "sites": [["Ba", "8j", 0.2442, 0.3708, 0], ["Pd", "4a", 0, 0, 0.25], ["Pd", "8g", 0, 0.2244, 0.25], ["Pd", "8j", 0.1158, 0.6173, 0], ["As", "4b", 0.5, 0, 0.25], ["As", "8j", 0.1294, 0.1192, 0]]}}, "notes_on_the_results": {"notes": ["Through its 6 As, Ba shares faces with 2 Ba and 1 Pd, edges with 3 Ba and 5 Pd, and corners with 6 Ba (Ba–As–Ba 122 to 138°) and 15 Pd. Through its 4 As, Pd1 shares edges with 4 Ba and 4 Pd, and corners with 8 Ba and 8 Pd (Pd–As–Pd 119°). Through its 2 As, Pd2 shares an edge with 1 Pd, and corners with 8 Ba and 6 Pd (Pd–As–Pd 83 to 122°). Through its 3 As, Pd3 shares a face with 1 Ba, edges with 3 Ba and 1 Pd, and corners with 3 Ba and 8 Pd (Pd–As–Pd 108 to 124°).", "The relaxed crystal is itself among the listed phases, one from Alexandria.", "No lower state came from starting with parallel or opposed spins."]}, "run_times": {"relaxation_and_ground_state": ["The learned potential PET-MAD, first guess at the structure, which DFT may not use (20 atoms): 9 s on 4 vCPUs (AMD EPYC).", "r²SCAN single point, 12 runs (20 atoms): from 21 s (96 k-points, light settings) to 3.6 min (96 k-points, spin-polarised, light settings) on 4 vCPUs, summing to 15 min.", "r²SCAN relaxation (20 atoms, 96 k-points, 5 steps): 77 s on 4 vCPUs (Intel Xeon 6975P-C).", "r²SCAN single point with band energies (20 atoms, 96 k-points, bands at 102 k-points): 78 s on 4 vCPUs (AMD EPYC 9R45).", "Together these used 72 vCPU-minutes."]}}